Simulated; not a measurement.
{"formula": "CdGeAsP", "space_group": "I2_12_12_1", "property": "point defect", "of": {"defect": "In on Cd's site"}, "method": {"name": "HSE06 supercell at one k-point, with the atoms held where r²SCAN left them after a search in PBEsol, and corrected for its size", "program": "VASP 6.6.1, with our DFT code for the band gap and the permittivities, and pydefect 0.10.1 for the correction"}, "notes": ["Charges from +1 to −3 were calculated, in a supercell of 48 atoms whose images lie 10.8 Å apart. There, at one mean-value k-point, away from Γ, VASP relaxed 23 defect structures with PBEsol, and then, with r²SCAN, the best at each charge that the defect held. A relaxation stops, often at its first step in the second functional, once it is predicted to gain under 4 meV more in the first or 8 meV in the second, and that gain is counted. One that runs out of steps may have up to 50 meV left. The size correction (after Kumagai and Oba) uses a static permittivity of 14.8 to 14.9 by axis.", "Only the nearest neighbours are listed, so longer bonds may be left out.", "A shallow level's depth isn't the hybrid's own, since the model takes its mass and permittivity from the study in r²SCAN."], "structure": {"cell": {"a": 5.821, "b": 5.907, "c": 11.077}, "sites": [["Cd", "4c", 0, 0.25, 0.1162], ["Ge", "4c", 0, 0.25, 0.622], ["As", "4a", 0.2748, 0, 0.25], ["P", "4b", 0.25, 0.5369, 0]], "relaxed_in": "r²SCAN", "starting_structure": "a calculated one from the Materials Project"}, "values": {"host_band_gap_eV": 1.05, "stable_charges": [1, 0], "transition_levels": [{"charges": "+1/0", "above_valence_band_eV": 1.05, "below_conduction_band_eV": 0.0, "kind": "shallow donor"}]}, "ground_state": {"method": "r²SCAN", "program": "our DFT code", "energy_above_hull_meV_per_atom": 6, "magnetic_order": "none"}, "notes_on_the_results": {"notes": ["VASP then ran HSE06 on two of the defect's structures and on the perfect cell, with the atoms held. Those are the states that were stable in r²SCAN or might become so, and the hybrid hasn't tested any other charge. The valence-band top is the perfect cell's highest level, moved by r²SCAN's step from its k-point to the true top, and the gap of 1.1 eV is HSE06's by our DFT code.", "As the Fermi level rises through the gap, the defect's charge goes from +1 to 0. (+1/0) is shallow: no deeper state of its electron was found, and a hydrogen-like model with a calculated band mass of 0.083 free-electron masses binds it by under 0.01 eV. No negative state was found to be stable in the gap.", "Counting from the valence-band top, the study from r²SCAN's energies, in the same gap, has (+1/0) shallow, under 0.01 eV from the conduction-band bottom by a hydrogen-like model.", "At a charge of +1, it has 2 P at 2.59 Å and 2 As at 2.62 Å, where Cd had 2 P at 2.58 Å and 2 As at 2.63 Å.", "The remaining notes are on the crystal's structure and ground state.", "At its size, the gap in r²SCAN is typically 20 to 40% too narrow, by our tests, and can be under half the real one."], "on_the_method": {"known_error": "Twenty donors' levels were 0.13 eV from measured ones on average, but the eight deeper than 0.1 eV were 0.3 off and the worst 1.2."}}, "run_times": {"this_property": ["Our DFT code, r²SCAN single point (8 atoms, 48 k-points): 10 s on 4 vCPUs (Intel Xeon Platinum 8259CL).", "Our DFT code, HSE06 single point with band energies (8 atoms, 75 k-points, bands at 3 k-points): 67 s on 16 vCPUs (AMD EPYC).", "Our DFT code, r²SCAN single point with band energies (8 atoms, 5×5×5 k-mesh, bands at 4 k-points): 13 s on 4 vCPUs (Intel Xeon).", "Our DFT code, r²SCAN DFPT Γ-point phonons, permittivity and Born charges with their ground state (8 atoms, 200 k-points, further k-points of its own for the field's response): 2.5 min on 16 vCPUs (AMD EPYC).", "pydefect, finite-size charge corrections, 25 runs: 2 to 3 s each on 4 vCPUs, summing to 53 s.", "Its runs, timed or not, include those on the perfect crystal, and the semilocal search for the defect's structures."]}}